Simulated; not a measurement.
{"formula": "Ga8Al", "space_group": "I4/mmm", "property": "relaxed structure and formation energy", "method": {"name": "r²SCAN", "program": "dft", "known_error": "On alloys and other crystals with few anions or none in our tests, it missed measured formation enthalpies by 0.05 eV per atom and volumes by 1.5% on average. Its competing phases and elements may have used any of our builds. Put on one zero, their energies agreed within 0.13 meV per atom in nine of ten, but about one magnetic run in fifty ended in another state."}, "notes": ["The hull is built from a list of measured and predicted phases of these elements, in the same method. Most of those were relaxed by a learned potential and then loosely by DFT, which in a few left the potential's cell as it was.", "The states at the Fermi level are averaged over about 0.1 eV.", "A label such as Ga1 counts that element's sites, in the structure's order.", "The formation energy is relative to α-Ga and fcc Al."], "caution": "Some of these results are doubtful; see the notes after them.", "structure": {"cell": {"a": 10.798, "c": 2.756}, "sites": [["Ga", "8h", 0.3352, 0.3352, 0], ["Ga", "8i", 0.3334, 0, 0], ["Al", "2a", 0, 0, 0]], "relaxed_in": "r²SCAN", "before_relaxation": {"source": "a calculated one from the Alexandria database", "space_group": "I4/mmm", "cell": {"a": 10.158, "c": 3.271}, "sites": [["Ga", "8h", 0.3348, 0.3348, 0], ["Ga", "8i", 0.3325, 0, 0], ["Al", "2a", 0, 0, 0]]}}, "values": {"formation_energy_eV_per_atom": 0.151, "energy_above_hull_meV_per_atom": 151, "cohesive_energy_eV_per_atom": 2.77, "band_gap_eV": 0.0, "states_at_fermi_level_per_eV_per_atom": 0.36, "unenhanced_sommerfeld_coefficient_mJ_per_K2_per_mol_of_atoms": 0.85, "density_g_per_cm3": 6.04, "volume_Å3_per_atom": 17.85, "magnetic_order": "none", "dimensions_of_bonding": 3, "is_polar": false, "nearest_neighbours_Å": {"Al–Al": 2.76, "Ga–Ga": 2.76}, "neighbours": {"Ga1": "8 Ga (2 at 2.76, 4 at 2.89 and 2 at 2.94 Å) and 2 Al at 2.87 Å", "Ga2": "10 Ga (2 at 2.76 and 8 at 2.89 Å)", "Al": "2 Al at 2.76 Å and 8 Ga at 2.87 Å"}, "lowest_mixture_of_other_formulas": [{"formula": "Ga", "share_of_atoms": 0.889}, {"formula": "Al", "share_of_atoms": 0.111}], "energy_above_that_mixture_meV_per_atom": 151}, "notes_on_the_results": {"notes": ["DFT reaches this structure both by itself and after a learned potential has taken the relaxation's first steps. No distortion of lower symmetry was looked for, except any that an order of spins or orbitals brings, so the crystal may be unstable against one.", "The crystal's relaxation moved far from the starting structure.", "Another structure of this formula, one from Alexandria in space group P-1, lies 39 meV per atom below the crystal. That structure has a formation energy of 0.113 eV per atom and 17.6 Å³ per atom, and is listed with 9 atoms in its primitive cell. On its own mesh of k-points, that structure's gap is zero in r²SCAN.", "No moments survive from a start with parallel spins."]}, "run_times": {"relaxation_and_ground_state": ["The learned potential PET-MAD, first guess at the structure, which DFT may not use (9 atoms): 16 s on 4 vCPUs (AMD EPYC).", "r²SCAN single point, 4 runs (9 atoms): from 10 s (375 k-points, light settings) to 18 s (375 k-points, spin-polarised, light settings) on 4 vCPUs (Intel Xeon), summing to 51 s.", "r²SCAN relaxation, 5 runs (9 atoms): from 4 s (375 k-points, 2 steps) to 24 s (375 k-points, 16 steps) on 16 vCPUs, summing to 71 s.", "r²SCAN relaxation, 2 runs (9 atoms, 8 steps): 16 s (96 k-points) and 19 s (81 k-points) on 4 vCPUs (Intel Xeon).", "r²SCAN single point with band energies (9 atoms, 375 k-points, bands at 159 k-points): 6 s on 16 vCPUs (AMD EPYC).", "Together these used 27 vCPU-minutes."]}}